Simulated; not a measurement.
{"fragment": "Al(iPr-amd)Cl2", "formula": "AlC8H17N2Cl2", "abbreviations": {"iPr-amd": "N,N'-diisopropylacetamidinate, C8H17N2"}, "face": "NiAl(100)", "about": "Part of a network of reactions for the thermal atomic layer deposition of NiAl on itself. The slab was cut from the crystal at rev-vdW-DF2's lattice (a = 2.881 Å), and is 8.6 Å thick, with its lowest 57% of atoms held and Al outermost. In rev-vdW-DF2 its surface energy is 26% above that of the lowest face that was tried, (110), at chemical potentials midway between those of the film's equilibria with its two neighbouring solids. In rev-vdW-DF2's tests of this slab with Cl, CO and an adatom, a finer k-mesh than the energies' moved an energy of adsorption by up to 0.02 eV (1.4%), a wider cell (where the site was the same) by 0.007 eV (0.4%), and more held layers by 0.03 eV (1.9%), where the percentages are of those energies' mean size.", "method": "Plane-wave PAW DFT. rev-vdW-DF2 made the structures and vibrations, from starts that learned potentials proposed, and r²SCAN+rVV10, optB88-vdW and RPBE are single points on those structures. optB88-vdW is close kin to rev-vdW-DF2, so their agreement shows little, and RPBE has no dispersion, so it binds large fragments too weakly. A star marks what is adsorbed. Each fragment is alone in its cell on a clean face, where a film that grows is crowded and rough. Energies are electronic, with no zero-point energy unless they say so. The slab is Al72Ni54, with its lowest 72 atoms held, in a cell of 1.49 nm² by 27.5 Å, with a dipole correction. Its k-mesh is 2×2 shifted for structures and 3×3 shifted for energies, which are extrapolated from a Gaussian smearing of 0.2 eV. Each energy had a search for lower electronic states. rev-vdW-DF2's also tested for a magnet, and the other methods have spin only where it found one. Free molecules and solids were relaxed in rev-vdW-DF2 too, in cells and meshes of their own, and each method has one cutoff for them and the slab. Atoms count as bonded within 1.22 times the sum of their covalent radii plus 0.1 Å, and hollows of different stacking aren't told apart. Wavenumbers are with the slab held still, so by the reduced mass the stretch of a bond to one of its atoms is too low, by up to about half where that atom is much the lighter.", "search": "The learned potential PET-MAD relaxed 112 starts, which were made by docking it at random sites. It then tried 96 changes to the lowest. Another learned potential relaxed 144 more starts. DFT relaxed 5 of the proposed structures. Its state came from none of those searches' starts, but from a second search or a saddle's descent.", "known_errors": ["Against 9 binding energies of H, O and small molecules on Ru, Rh and Ir, derived from measurements, the mean absolute error was 0.33 eV (29% of the mean size) in rev-vdW-DF2, 0.49 (43%) in r²SCAN+rVV10, 0.33 (29%) in optB88-vdW and 0.29 (25%) in RPBE. In rev-vdW-DF2, all of them were too strong. RPBE's error is mostly that of NH₃ and two alkanes, which it binds too weakly or not at all. In rev-vdW-DF2, 7 differences between them of over 0.2 eV (0.61 on average) were 25% off, and 100% had the right sign. So rev-vdW-DF2 missed our pass mark (0.2 eV and 25%, with differences under 50% off and 85% right in sign). Trends between faces are barely tested. No measured case had a halogen, a precursor or a large ligand, or was on Mo or a compound.", "In all 26 whole reactions that were checked against tabulated enthalpies (of metal halides, carbonyls and RuO₄), all four methods put the way from the gaseous precursor to the film too far uphill, by a mean 1.6 to 1.9 eV a molecule (47% to 57% of the mean size). Their spread doesn't show this error, and how it's shared among the steps is unknown.", "A random 75 early fragments were searched again, about three times as hard and from another seed. In rev-vdW-DF2 that found a state over 0.1 eV lower (3% of a mean formation energy) in 6 of them, by at most 0.8 eV. The larger ones among them had had about 50 to 65 starts on PET-MAD, where later ones have 112."], "first_starts_that_became_something_else_on_PET-MAD": {"Al(iPr-amd)Cl* + Cl*": 51, "Al(iPr-amd)* + 2 Cl*": 5}, "adsorption_energy_eV": {"reaction": "Al(iPr-amd)Cl2(g) → Al(iPr-amd)Cl2*", "rev-vdW-DF2": -2.64, "r²SCAN+rVV10": -2.86, "optB88-vdW": -2.77, "RPBE": -0.11, "range": "2.75 eV, 131% of their mean size (0.22 eV without RPBE)", "signs": "agree"}, "formation_energy_eV": {"reaction": "Al(solid) + 8 CH4(g) + 2 NH3(g) + 2 HCl(g) → Al(iPr-amd)Cl2* + 11.5 H2(g)", "rev-vdW-DF2": 0.38, "r²SCAN+rVV10": 0.9, "optB88-vdW": -0.13, "RPBE": 4.85, "range": "4.98 eV, 318% of their mean size (1.03 eV without RPBE)", "signs": "differ"}, "desorption": {"about": "Whole, by detailed balance with an ideal gas, assuming that every collision sticks with no barrier, on 15 sites a nm². It may react sooner. The adsorbate's atoms vibrate harmonically on a rigid slab, with imaginary modes and those under 50 cm⁻¹ raised to that, which understates the entropy of what is loosely bound.", "°C": [200, 300, 400], "rev-vdW-DF2_zero_point_change_on_adsorbing_eV": -0.05, "free_energy_of_adsorption_at_10_Pa_eV": {"rev-vdW-DF2": [-1.01, -0.67, -0.33], "r²SCAN+rVV10": [-1.24, -0.9, -0.56], "optB88-vdW": [-1.15, -0.8, -0.46]}, "log10_rate_constant_per_s": {"rev-vdW-DF2": [-7.1, -2.2, 1.2], "r²SCAN+rVV10": [-9.5, -4.2, -0.5], "optB88-vdW": [-8.5, -3.4, 0.2], "range": [2.4, 2.0, 1.7]}, "unbound_at_this_structure_or_too_weakly_bound_for_a_rate_in": ["RPBE"]}, "in_rev-vdW-DF2": {"bonded": "Al to 2 Al; C to 1 Al; N to 1 Al; N to 2 Al; Cl to 1 Al", "bonds_to_the_slab_Å": {"Al1–Al(s)": [2.54, 3.0], "C6–Al(s)": [2.15], "N7–Al(s)": [2.07], "N18–Al(s)": [2.02, 2.11], "Cl29–Al(s)": [2.33]}, "own_bonds_Å": {"C2–C6": 1.53, "Al1–N7": 2.02, "C6–N7": 1.55, "N7–C8": 1.52, "C8–C10": 1.53, "C8–C14": 1.54, "C6–N18": 1.55, "N18–C19": 1.53, "C19–C21": 1.53, "C19–C25": 1.53, "Al1–Cl29": 2.37, "Al1–Cl30": 2.16}, "bader_charge_e": -2.94, "bader_charges_e": {"Al1": 1.25, "C2": 0.01, "C6": -0.07, "N7": -1.45, "C8": 0.29, "C10": -0.0, "C14": 0.0, "N18": -1.42, "C19": 0.29, "C21": 0.0, "C25": -0.01, "Cl29": -0.89, "Cl30": -0.82}, "work_function_eV": {"clean": 4.24, "with_it": 3.93}, "largest_move_of_a_slab_atom_Å": 0.23, "wavenumbers_cm-1": "50 58 78 90 101 114 125 142 147 161 171 173 178 189 203 212 215 221 233 255 263 280 300 330 335 353 401 404 435 442 474 506 557 607 663 705 725 808 828 882 894 899 901 917 925 1008 1037 1046 1087 1090 1102 1113 1138 1152 1292 1305 1309 1323 1329 1340 1358 1359 1371 1380 1408 1418 1423 1428 1432 1435 1437 1454 1467 2858 2882 2896 2916 2938 2952 2956 2970 2974 2975 2984 3014 3023 3034 3044 3056 3079", "poses_and_their_eV_above_it_on_the_structures_mesh": [["Al to 2 Al; C to 1 Al; N to 1 Al; N to 2 Al; Cl to 1 Al", 0.0], ["C to 1 Al; N to 1 Al (×2); Cl to 1 Al", 0.55], ["C to 1 Al; N to 1 Al (×2); Cl to 1 Al", 0.61], ["Al to 4 Al and 1 Ni; N to 1 Al; Cl to 1 Al (×2)", 0.86], ["Al to 4 Al and 1 Ni; N to 1 Al (×2); Cl to 1 Al (×2)", 0.97]], "structure_Å": "Al1 0.00 0.00 2.27; C2 3.48 -0.23 2.88; H3 2.83 0.62 3.10; H4 4.43 0.20 2.49; H5 3.72 -0.71 3.83; C6 2.85 -1.12 1.80; N7 1.36 -1.47 2.04; C8 1.12 -2.61 3.03; H9 1.77 -3.43 2.69; C10 -0.31 -3.13 2.99; H11 -1.06 -2.37 3.23; H12 -0.42 -3.95 3.72; H13 -0.56 -3.57 2.00; C14 1.44 -2.30 4.51; H15 1.64 -3.25 5.03; H16 2.30 -1.65 4.65; H17 0.59 -1.82 5.00; N18 3.71 -2.38 1.55; C19 4.28 -2.98 2.83; H20 3.67 -2.60 3.65; C21 5.72 -2.55 3.11; H22 6.43 -3.03 2.41; H23 5.86 -1.46 3.02; H24 6.02 -2.85 4.13; C25 4.19 -4.51 2.92; H26 4.96 -5.00 2.30; H27 4.37 -4.82 3.96; H28 3.20 -4.90 2.62; Cl29 1.00 2.15 2.30; Cl30 -0.90 0.15 4.23; Al(s) -1.21 0.14 0.05; Al(s) 0.87 -1.82 0.06; Al(s) 2.91 0.04 -0.01; Al(s) 4.93 -1.90 0.01; Al(s) 2.99 -3.71 0.07; Al(s) 0.90 2.16 -0.03"}, "run_times": ["a search for a fragment's poses with the learned potential PET-MAD (156 atoms): 2,133 s on 16 vCPUs (Intel Xeon).", "relaxations with a learned potential, and not DFT (156 atoms): 20 s on one shared H100.", "rev-vdW-DF2 relaxation of a slab, 6 runs (126 to 156 atoms): 69 to 953 s each on 16 vCPUs (AMD EPYC, Intel Xeon).", "rev-vdW-DF2 single point on a slab, with a search for lower electronic states, 3 runs (126 to 156 atoms): 41 to 834 s each on 16 vCPUs (AMD EPYC).", "r²SCAN+rVV10 single point on a slab, with a search for lower electronic states, 2 runs (126 to 156 atoms): 311 to 336 s each on 16 vCPUs (AMD EPYC, Intel Xeon).", "optB88-vdW single point on a slab, with a search for lower electronic states, 2 runs (126 to 156 atoms): 200 to 259 s each on 16 vCPUs (Intel Xeon).", "RPBE single point on a slab, with a search for lower electronic states, 2 runs (126 to 156 atoms): 147 to 196 s each on 16 vCPUs (Intel Xeon).", "rev-vdW-DF2 force constants of an adsorbate by finite differences in the DFT code, 5 runs (156 atoms): 1,036 to 3,222 s each on 16 vCPUs (AMD EPYC, Intel Xeon)."]}